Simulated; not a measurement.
{"formula": "Mg5In2Sn2", "space_group": "C2/m", "property": "optical response and colour of a metal", "method": {"name": "r²SCAN", "program": "dft", "known_error": "In our tests on 21 metals, its reflectance near 633 nm missed the measured one by 4 percentage points in the median, but by 19 to 28 in copper, TiN and AuAl₂, and in an earlier test by 38 in VN."}, "notes": ["The spectrum is that of independent particles, without local fields or spin–orbit coupling. The free electrons' damping isn't calculated, but taken as 0.1 eV. The transitions between bands are smeared by 0.1 eV, and their lifetimes, which would smooth peaks and dips, are left out.", "A reflectance is a flat surface's at normal incidence, and the colour is that of its mirror reflection in daylight. They and ε are means over polarisations. The film is free-standing and has that mean ε, and the sunlight is AM1.5G. The sphere is far smaller than the wavelength, and a value for a range is a mean over photon energy. The dip is the lowest clear local minimum from 390 to 750 nm, and its place is only rough.", "The lowest plasmon is taken as the first energy at which ε₁ rises through zero with an ε₂ under 2, or under 5 if that zero is sharp. The strongest peak of energy loss can lie far higher. Over 8 eV ε₁ often grazes zero, so the plasmon can be many eV wide, and another zero could have counted. Its energy hasn't been tested against measurement."], "structure": {"cell": {"a": 15.712, "b": 4.479, "c": 6.257, "beta": 100.1}, "sites": [["Mg", "2a", 0, 0, 0], ["Mg", "4i", 0.1988, 0, 0.1132], ["Mg", "4i", 0.4092, 0, 0.6633], ["In", "4i", 0.1932, 0, 0.5982], ["Sn", "4i", 0.3985, 0, 0.1674]], "relaxed_in": "r²SCAN", "starting_structure": "a calculated one from the Alexandria database"}, "values": {"unscreened_plasma_energy_of_free_electrons_eV": 5.61, "least_unscreened_plasma_energy_over_polarisations_eV": 4.77, "polarisation_of_plasmon_and_onset": "in the direction in which the crystal conducts best", "lowest_plasmon_eV": 12.02, "interband_onset_eV": null, "reflectance_percent": {"450 nm": 75, "550 nm": 73, "633 nm": 71, "650 nm": 71}, "permittivity_at_633_nm": {"ε1": -17, "ε2": 30}, "dip_in_reflectance": {"wavelength_nm": 730, "reflectance_percent": 70}, "interband_ε2": {"0.5 eV": 91, "0.75 eV": 57, "1 eV": 53, "1.25 eV": 45, "1.5 eV": 37, "2 eV": 29, "3 eV": 12, "5 eV": 2.3}, "plasmonic_quality_−ε1/ε2_at_633_nm": 0.57, "colour_CIELAB": {"L*": 88, "a*": 0, "b*": -2, "C*": 2}, "sunlight_absorbed_by_an_opaque_piece_percent": 26, "daylight_through_a_10_nm_film_percent": 14, "width_of_hyperbolic_range_eV": 0.0, "absorption_of_a_small_sphere_in_water_um2_per_um3": {"400 to 700 nm": 8.6, "700 to 1350 nm": 3.2}, "mean_interband_ε2_from_800_to_2500_nm": 52}, "ground_state": {"method": "r²SCAN", "program": "dft", "energy_above_hull_meV_per_atom": 114, "magnetic_order": "none"}, "notes_on_the_results": {"notes": ["The free electrons' plasma energy is 5.61 eV (6.0 at 26° from c, 6.0 along b and 4.8 at 36° from a). The plasmon is given for light polarised in the direction in which the crystal conducts best. With the transitions between bands, the lowest plasmon lies at 12.02 eV, where that polarisation's ε₁ rises through zero and ε₂, with the free electrons' part, is 0.11.", "For light polarised in the direction in which the crystal conducts best, the ε₂ of the transitions between bands is already over 1 at 0.3 eV, the lowest energy that is looked at, so no onset is given. A clear window, in which it stays under 1 just above the plasmon, is looked for only where the plasmon lies under 5 eV.", "At 633 nm, by axis, ε is −28 + 25i at 38° from c, −21 + 39i along b and −2.8 + 28i at 48° from a. Depending on the polarisation, the reflectance runs from 61 to 80%, a contrast of 19 points.", "The absorption of a small sphere of it in water has no strong, clear peak between 0.5 and 5 eV, but rises to 105 μm² per μm³ by 5 eV. The sphere's plasmon needs ε₁ near −3.5 and a small ε₂."]}, "run_times": {"this_property": ["r²SCAN single point with independent-particle optics (9 atoms, 288 k-points, 144-point k-mesh for the optics, 115 bands, k·p interpolation between the k-points): 88 s on 4 vCPUs (AMD EPYC)."]}}